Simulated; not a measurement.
{"subject": "A step of wet etching: the Si–N bond of Si(OH)–NH at a corner of the cage Si₄(NH)₆, whose other corners bear H, attacked in water by HF₂⁻, with 3 further water molecules", "context": "The cluster is a free molecule that stands for one site of silicon nitride, with no lattice to hold it. The etchant is met in buffered and dilute HF. Clusters and etchants are crossed systematically, so this needn't be a workable etch, and one step's rate isn't a film's etch rate.", "cluster_smiles": "O[Si:1]12N[SiH]3N[SiH](N[SiH](N3)[NH:2]1)N2", "etchant_smiles": "[F-:3].F", "numbered_atoms": "1 is the centre, 2 leaves it, and 3 or an atom like it attacks. Protons on N, O, S and halogens are free to move, so the names are of the starting forms.", "total_charge": -1, "method": {"search": "A learned potential (OrbMol-v2), with a correction for the solvent that we fitted to DFT, searched at random for the complexes, intermediates and saddles, with protons passing directly or by way of the other molecules. It kept only paths on which the named etchant breaks the named bond, though a water may bind the centre too, and which leave the cluster's other bonds whole. So an attack by another of the molecules, on another bond or on a capping group may be faster. Most of that search ran on a quicker network that we taught to copy the potential, which then refined the lowest. All structures are closed shells, so no path by way of radicals, or of the solid's own electrons and holes, was searched.", "structures_and_vibrations": "B3LYP-D4 in PySCF, in a C-PCM continuum of water with SMD's radii (but at least 2 Å for metals), then converged the lowest candidates, followed each saddle downhill to both its ends by relaxations in short steps, and gave the vibrations, by differences of its forces. Its basis is def2-SVP on H to F, and def2-TZVP on heavier atoms without the main groups' f functions, with diffuse functions on N, chalcogens and halogens. Every structure, vibration and energy here is from DFT or beyond. ", "energies": "Final energies are single points by PySCF, in the def2-TZVPD basis with density fitting, in SMD's continuum of water at 25 °C, with SMD18's radii for Br and I and at least 2 Å for each metal. Elements past Kr have def2's scalar-relativistic core potentials, and there is no other relativity, no spin–orbit coupling and no counterpoise correction. The second continuum is C-PCM, with 1.2 times the van der Waals radii (1.32 Å for H, and at least 2.4 Å for metals) and no surface tensions. The values in a vacuum are on the same structures. There most ions with two or more negative charges don't bind their last electrons, which only the basis holds in. CCSD(T) is a composite estimate of its basis limit in a vacuum, with ωB97M-V's solvation energy added: Hartree–Fock in quadruple zeta, MP2's correlation extrapolated from triple and quadruple zeta (both by PySCF), and Psi4's DLPNO-CCSD(T) less its local MP2 in triple zeta, with its normal cut-offs, but for a tight one on pairs and looser ones on triples. The bases are jun-cc-pV(n+d)Z for H, B to F and Al to Cl, cc-pwCVnZ for the d block, and aug-cc-pwCVnZ less its highest diffuse shell for the heavier p block, with core potentials from Cu on. The d block's outer cores and the heavier p block's d shells are correlated, and other cores are frozen. On 14 small reactions of ours, the local approximation was 0.014 eV (0.6% of their mean size) from canonical CCSD(T) on average, and at most 0.04 eV (3%), and bound every complex a little too weakly.", "charges_and_bond_orders": "Charges, Wiberg's bond orders (both in intrinsic atomic orbitals) and frontier levels are ωB97M-V's in SMD. Atoms are numbered by their lines in that point's own structure, and angles are in degrees.", "free_energies": "A free energy adds to each method's energy the zero-point and thermal terms of a rigid rotor and harmonic oscillator, with Grimme's free-rotor entropy for soft modes, at 1 mol/L. Each state is the lowest arrangement that was found for it, with no symmetry number or entropy of conformers, so values are for one bond. Changes of conformer and of hydrogen bonds, the moves of protons away from an intermediate's centre or within the reactants' and products' complexes, and a metal's uptake of water are all taken to be fast.", "barriers_and_rates": "The barrier is the largest rise in free energy along the path, from the separate reactants, their complex, or any intermediate that is reached before that rise's top. B3LYP-D4, with estimated thermal terms, judges which minima off the path are so reached. But where such a minimum seemed deep enough to raise the barrier, and its way in lay within about 30 kJ/mol of that top, ωB97M-V at 25 °C settles it for all methods. Every method's barrier is along the path that is lowest by ωB97M-V, which needn't be its own lowest. Rates are Eyring's, with no tunnelling or recrossing. The continuum is that of pure water at 25 °C at every temperature, which is a rough stand-in for a hot or concentrated bath, and its own entropy is counted in the energy. Bringing molecules together costs a gas's entropy here, so a barrier from the separate reactants probably grows too fast with temperature, by roughly 15 kJ/mol in 100 K, and these rates give no reliable activation energy."}, "known_errors": "These calculations missed their check against measurements, in every method. On 31 measured rates of molecules in water, ωB97M-V's barriers are 13 kJ/mol (17%) off on average, which is over a hundredfold in rate. It orders 49 of 53 clearly different pairs of molecules' rates rightly, but its differences are about as far off as the measured ones are large. Against 19 etch rates of Si, Ge and their compounds, each taken as one site's barrier, it's 27 kJ/mol (30%) off, and orders only 16 of 21 clear pairs rightly, so it doesn't predict selectivities. Its 22 activation energies are 30 kJ/mol (51%) too low on average. No molecule tested an oxidation, fluoride's attack on Si, or any bond of Si or Ge but Si–O, and nothing tested HfO₂, ZrO₂, a low-k film or any III–V compound but AlN. For Si–N bonds, ωB97M-V's barriers are 38 kJ/mol (40%) too low on average against six etch rates of silicon nitride, and they wrongly make it faster than silica in dilute HF. In our own tests, three new searches in place of the one, with an earlier and less thorough way of following them up, moved 102 barriers by 4 kJ/mol (6%) on average, 13 of them by over 10, and by at most 26. Converging and vibrating the structures again in a triple-zeta basis on every atom moved 21 smaller cases' barriers by 1.2 kJ/mol (1.4%) on average, and by at most 4. The forces leave out the grid's response. Adding it, on a finer grid, moved 34 structures' free energies by 0.3 kJ/mol on average (0.4% of a typical barrier), and by at most 3.", "separate_reactants": {"about": "The zero of every level is the cluster alone at 1 mol/L, and the etchant together with its waters at 1 mol/L, each in the continuum. The etchant's waters are arranged as in a further search, for forms with fewer hydrogen bonds, whose softer vibrations lower the free energy. ", "cluster": {"centre": "Si2", "centre's_charge": 1.79, "centre's_neighbours": [{"atoms": "Si2–N10", "group": "NH(Si), which leaves", "length_ang": 1.742, "bond_order": 0.73, "charge": -1.21, "hydrogen_bonds_accepted": 0}, {"atoms": "Si2–O1", "group": "OH", "length_ang": 1.64, "bond_order": 0.78, "charge": -0.89, "hydrogen_bonds_accepted": 0, "angle_from_the_leaving_atom": 107}, {"atoms": "Si2–N3", "group": "NH(Si)", "length_ang": 1.741, "bond_order": 0.74, "charge": -1.21, "hydrogen_bonds_accepted": 0, "angle_from_the_leaving_atom": 109}, {"atoms": "Si2–N11", "group": "NH(Si)", "length_ang": 1.732, "bond_order": 0.76, "charge": -1.21, "hydrogen_bonds_accepted": 0, "angle_from_the_leaving_atom": 107}], "highest_filled_eV": -9.28, "lowest_empty_eV": 0.709}, "etchant_with_its_waters": {"molecules": "HF₂⁻ + 3 H₂O", "highest_filled_eV": -11.33, "imaginary_modes_counted_as_real_per_cm": ["52i"]}}, "mechanism": "direct: no adduct of the new group was found to lie on the path", "lowest_path_found": [{"point": "the reactants' complex", "molecules": "Si₄H₁₁N₆O⁺ + 2 F⁻ + 3 H₂O", "free_energy_at_25_C_kJ_per_mol": {"ωB97M-V": 22.8, "PBE0-D3(BJ)": 12.6, "r²SCAN-D4": 6.1, "LC-ωPBE-D3(BJ)": 17.8, "ωB97M-V in C-PCM": 33.4}, "energy_without_thermal_terms_by_ωB97M-V_kJ_per_mol": -58.0, "centre": "Si2", "centre's_charge": 1.79, "centre's_neighbours": [{"atoms": "Si2–N10", "group": "NH₂(Si), which leaves", "length_ang": 1.858, "bond_order": 0.53, "charge": -0.98, "hydrogen_bonds_accepted": 0}, {"atoms": "Si2–O1", "group": "OH", "length_ang": 1.592, "bond_order": 0.92, "charge": -0.94, "hydrogen_bonds_accepted": 1, "angle_from_the_leaving_atom": 109}, {"atoms": "Si2–N3", "group": "NH(Si)", "length_ang": 1.716, "bond_order": 0.79, "charge": -1.2, "hydrogen_bonds_accepted": 0, "angle_from_the_leaving_atom": 103}, {"atoms": "Si2–N11", "group": "NH(Si)", "length_ang": 1.717, "bond_order": 0.77, "charge": -1.2, "hydrogen_bonds_accepted": 0, "angle_from_the_leaving_atom": 103}]}, {"point": "saddle 1", "what": "Between the two ends of its descents, Si2–F13 forms and Si2–N10 breaks.", "unstable_mode_per_cm": "31i", "that_mode_mostly_changes": ["Si2–F13"], "free_energy_at_25_C_kJ_per_mol": {"ωB97M-V": 46.8, "PBE0-D3(BJ)": 42.3, "r²SCAN-D4": 33.7, "LC-ωPBE-D3(BJ)": 42.9, "ωB97M-V in C-PCM": 62.0}, "energy_without_thermal_terms_by_ωB97M-V_kJ_per_mol": -41.1, "centre": "Si2", "centre's_charge": 1.78, "centre's_neighbours": [{"atoms": "Si2–N10", "group": "NH₂(Si), which leaves", "length_ang": 1.878, "bond_order": 0.53, "charge": -0.96, "hydrogen_bonds_accepted": 0}, {"atoms": "Si2–O1", "group": "OH", "length_ang": 1.599, "bond_order": 0.89, "charge": -0.93, "hydrogen_bonds_accepted": 0, "angle_from_the_leaving_atom": 105}, {"atoms": "Si2–N3", "group": "NH(Si)", "length_ang": 1.733, "bond_order": 0.74, "charge": -1.18, "hydrogen_bonds_accepted": 1, "angle_from_the_leaving_atom": 100}, {"atoms": "Si2–N11", "group": "NH(Si)", "length_ang": 1.717, "bond_order": 0.79, "charge": -1.19, "hydrogen_bonds_accepted": 0, "angle_from_the_leaving_atom": 101}, {"atoms": "Si2–F13", "group": "F", "length_ang": 2.785, "bond_order": 0.07, "charge": -0.73, "hydrogen_bonds_accepted": 2, "angle_from_the_leaving_atom": 174}]}, {"point": "the products' complex", "molecules": "Si₄H₁₁N₆OF + F⁻ + 3 H₂O", "free_energy_at_25_C_kJ_per_mol": {"ωB97M-V": -91.0, "PBE0-D3(BJ)": -92.5, "r²SCAN-D4": -105.7, "LC-ωPBE-D3(BJ)": -83.3, "ωB97M-V in C-PCM": -92.0}, "energy_without_thermal_terms_by_ωB97M-V_kJ_per_mol": -169.0, "centre": "Si2", "centre's_charge": 1.89, "centre's_neighbours": [{"atoms": "Si2–N10", "group": "NH₂(Si), which leaves", "length_ang": 5.197, "bond_order": 0, "charge": -1.03, "hydrogen_bonds_accepted": 1}, {"atoms": "Si2–O1", "group": "OH", "length_ang": 1.619, "bond_order": 0.82, "charge": -0.95, "hydrogen_bonds_accepted": 0}, {"atoms": "Si2–N3", "group": "NH(Si)", "length_ang": 1.722, "bond_order": 0.76, "charge": -1.2, "hydrogen_bonds_accepted": 1}, {"atoms": "Si2–N11", "group": "NH(Si)", "length_ang": 1.707, "bond_order": 0.79, "charge": -1.21, "hydrogen_bonds_accepted": 0}, {"atoms": "Si2–F12", "group": "F", "length_ang": 1.629, "bond_order": 0.6, "charge": -0.6, "hydrogen_bonds_accepted": 0}]}], "barrier": {"at_25_C_kJ_per_mol": {"ωB97M-V": 46.8, "PBE0-D3(BJ)": 42.3, "r²SCAN-D4": 33.7, "LC-ωPBE-D3(BJ)": 42.9, "ωB97M-V in C-PCM": 62.0}, "range_over_the_methods_kJ_per_mol": 28.3, "that_range_as_percent_of_ωB97M-V's_barrier": 60, "by_ωB97M-V_it_runs": "from the separate reactants to saddle 1", "its_parts_by_ωB97M-V_kJ_per_mol": {"energy_in_a_vacuum": 75.6, "the_continuum": -116.6, "zero_point_energy": 21.8, "thermal_enthalpy": -7.8, "minus_T_times_entropy": 73.9}, "the_same_rise_by_the_structures'_B3LYP-D4_kJ_per_mol": 26.3}, "rates": [{"celsius": 25, "barrier_by_ωB97M-V_kJ_per_mol": 46.8, "log10_of_the_rate_per_second_with_1_mol_per_L_of_etchant": {"ωB97M-V": 4.6, "PBE0-D3(BJ)": 5.4, "r²SCAN-D4": 6.9, "LC-ωPBE-D3(BJ)": 5.3, "ωB97M-V in C-PCM": 1.9}, "log10_of_the_dilute_rate_constant_from_the_separate_reactants_by_ωB97M-V_L_per_mol_s": 4.6}, {"celsius": 80, "barrier_by_ωB97M-V_kJ_per_mol": 60.1, "log10_of_the_rate_per_second_with_1_mol_per_L_of_etchant": {"ωB97M-V": 4.0, "PBE0-D3(BJ)": 4.6, "r²SCAN-D4": 5.9, "LC-ωPBE-D3(BJ)": 4.6, "ωB97M-V in C-PCM": 1.7}}], "another_path": {"mechanism": "associative: the centre takes a new group, and the bond breaks afterwards", "points": ["the reactants' complex", {"point": "saddle 2", "what": "Between the two ends of its descents, Si2–F13 forms.", "unstable_mode_per_cm": "113i", "that_mode_mostly_changes": ["Si2–F13"], "free_energy_at_25_C_kJ_per_mol": {"ωB97M-V": 49.2, "PBE0-D3(BJ)": 45.3, "r²SCAN-D4": 39.5, "LC-ωPBE-D3(BJ)": 45.0, "ωB97M-V in C-PCM": 59.5}, "energy_without_thermal_terms_by_ωB97M-V_kJ_per_mol": -39.0, "centre": "Si2", "centre's_charge": 1.79, "centre's_neighbours": [{"atoms": "Si2–N10", "group": "NH₂(Si), which leaves", "length_ang": 1.834, "bond_order": 0.6, "charge": -0.98, "hydrogen_bonds_accepted": 0}, {"atoms": "Si2–O1", "group": "OH", "length_ang": 1.63, "bond_order": 0.8, "charge": -0.88, "hydrogen_bonds_accepted": 1, "angle_from_the_leaving_atom": 105}, {"atoms": "Si2–N3", "group": "NH(Si)", "length_ang": 1.734, "bond_order": 0.74, "charge": -1.19, "hydrogen_bonds_accepted": 1, "angle_from_the_leaving_atom": 102}, {"atoms": "Si2–N11", "group": "NH(Si)", "length_ang": 1.722, "bond_order": 0.78, "charge": -1.2, "hydrogen_bonds_accepted": 0, "angle_from_the_leaving_atom": 102}, {"atoms": "Si2–F13", "group": "F", "length_ang": 2.604, "bond_order": 0.09, "charge": -0.76, "hydrogen_bonds_accepted": 2, "angle_from_the_leaving_atom": 173}]}, {"point": "intermediate 1", "what": "an adduct", "molecules": "Si₄H₁₁N₆OF + F⁻ + 3 H₂O", "free_energy_at_25_C_kJ_per_mol": {"ωB97M-V": -16.5, "PBE0-D3(BJ)": -14.3, "r²SCAN-D4": -24.9, "LC-ωPBE-D3(BJ)": -13.3, "ωB97M-V in C-PCM": -11.3}, "energy_without_thermal_terms_by_ωB97M-V_kJ_per_mol": -107.7, "centre": "Si2", "centre's_charge": 1.8, "centre's_neighbours": [{"atoms": "Si2–N10", "group": "NH₂(Si), which leaves", "length_ang": 2.057, "bond_order": 0.39, "charge": -0.96, "hydrogen_bonds_accepted": 0}, {"atoms": "Si2–O1", "group": "OH", "length_ang": 1.683, "bond_order": 0.71, "charge": -0.87, "hydrogen_bonds_accepted": 1, "angle_from_the_leaving_atom": 83}, {"atoms": "Si2–N3", "group": "NH(Si)", "length_ang": 1.763, "bond_order": 0.7, "charge": -1.18, "hydrogen_bonds_accepted": 1, "angle_from_the_leaving_atom": 91}, {"atoms": "Si2–N11", "group": "NH(Si)", "length_ang": 1.751, "bond_order": 0.73, "charge": -1.2, "hydrogen_bonds_accepted": 0, "angle_from_the_leaving_atom": 91}, {"atoms": "Si2–F12", "group": "F", "length_ang": 1.722, "bond_order": 0.5, "charge": -0.65, "hydrogen_bonds_accepted": 0, "angle_from_the_leaving_atom": 173}]}, {"point": "saddle 3", "what": "Between the two ends of its descents, Si2–N10 breaks.", "unstable_mode_per_cm": "160i", "that_mode_mostly_changes": ["Si2–N10"], "free_energy_at_25_C_kJ_per_mol": {"ωB97M-V": -14.5, "PBE0-D3(BJ)": -8.6, "r²SCAN-D4": -21.5, "LC-ωPBE-D3(BJ)": -5.6, "ωB97M-V in C-PCM": -10.3}, "energy_without_thermal_terms_by_ωB97M-V_kJ_per_mol": -97.7, "centre": "Si2", "centre's_charge": 1.86, "centre's_neighbours": [{"atoms": "Si2–N10", "group": "NH₂(Si), which leaves", "length_ang": 2.548, "bond_order": 0.17, "charge": -1.0, "hydrogen_bonds_accepted": 0}, {"atoms": "Si2–O1", "group": "OH", "length_ang": 1.661, "bond_order": 0.73, "charge": -0.87, "hydrogen_bonds_accepted": 1, "angle_from_the_leaving_atom": 76}, {"atoms": "Si2–N3", "group": "NH(Si)", "length_ang": 1.735, "bond_order": 0.75, "charge": -1.18, "hydrogen_bonds_accepted": 1, "angle_from_the_leaving_atom": 84}, {"atoms": "Si2–N11", "group": "NH(Si)", "length_ang": 1.719, "bond_order": 0.77, "charge": -1.21, "hydrogen_bonds_accepted": 0, "angle_from_the_leaving_atom": 84}, {"atoms": "Si2–F12", "group": "F", "length_ang": 1.664, "bond_order": 0.56, "charge": -0.62, "hydrogen_bonds_accepted": 0, "angle_from_the_leaving_atom": 172}]}, "the products' complex"], "barrier_at_25_C_kJ_per_mol": {"ωB97M-V": 49.2, "PBE0-D3(BJ)": 45.3, "r²SCAN-D4": 39.5, "LC-ωPBE-D3(BJ)": 45.0, "ωB97M-V in C-PCM": 59.5}}, "net_reaction": {"about": "That bond's reaction with the neutral reagent, between separate molecules in the continuum with no explicit water, each at 1 mol/L but for water, which is pure. Against eight measured equilibria, ωB97M-V's net reactions are 28 kJ/mol (109%) too favourable for the four in which HF replaces a borate's OH, and 6 (47%) off on average for the rest. Against the NBS tables (Wagman et al., J. Phys. Chem. Ref. Data 11, Suppl. 2, 1982), ωB97M-V in SMD hydrates a lone HF 14 kJ/mol (43%) too weakly, and a water 4 kJ/mol (16%) too strongly, which by itself makes the side with HF too high.", "smiles": "F + O[Si]12N[SiH]3N[SiH](N[SiH](N3)N1)N2 >> N[SiH]1N[SiH]2N[SiH](N1)N[Si](O)(F)N2", "free_energy_at_25_C_kJ_per_mol": {"ωB97M-V": -123.2, "PBE0-D3(BJ)": -125.0, "r²SCAN-D4": -135.8, "LC-ωPBE-D3(BJ)": -120.7, "CCSD(T)": -124.2, "ωB97M-V in C-PCM": -122.8}, "energy_without_thermal_terms_by_ωB97M-V_kJ_per_mol": -162.6}, "other_saddles_or_held_points": {"about": "These are the structures' own B3LYP-D4 energies, with no thermal terms, above the reactants' complex. None is on the paths above.", "list": [{"between": ["the reactants' complex", "an adduct"], "is_a_saddle": true, "energy_kJ_per_mol": 30.4, "changing_bonds_ang": ["Si–F 2.55"]}, {"between": ["the reactants' complex", "an adduct"], "is_a_saddle": true, "energy_kJ_per_mol": 48.5, "changing_bonds_ang": ["Si–F 2.25"]}, {"between": ["intermediate 1", "an adduct"], "is_a_saddle": true, "energy_kJ_per_mol": 57.0, "changing_bonds_ang": ["N–H 1.37", "F–H 1.18", "O–H 1.16", "O–H 1.17"]}]}, "starts_in_the_search": 10439, "series": ["SiR with three bridges to the cage Si₄(NH)₆, in which what changes is the group R on the centre", "Si(OH)–NH at a corner of the cage Si₄(NH)₆, whose other corners bear H with each etchant"], "structures_ang": {"the separate cluster": ["O -0.471 0.490 3.130", "Si -0.178 0.280 1.530", "N -0.649 1.654 0.571", "Si -0.497 1.411 -1.148", "N 1.178 1.017 -1.428", "Si 1.766 -0.372 -0.566", "N 0.740 -1.706 -1.033", "Si -0.952 -1.467 -0.688", "N -1.400 -0.021 -1.558", "N -1.098 -1.107 1.015", "N 1.479 -0.026 1.129", "H -0.123 1.284 3.564", "H -1.540 2.064 0.862", "H -0.935 2.589 -1.921", "H 1.811 1.819 -1.364", "H 3.190 -0.665 -0.810", "H 1.114 -2.621 -0.771", "H -1.772 -2.630 -1.077", "H -1.519 -0.163 -2.565", "H -2.061 -1.134 1.363", "H 1.919 -0.696 1.766"], "the reactants' complex": ["O 2.317 0.915 -0.467", "Si 1.249 -0.256 -0.313", "N 1.410 -1.626 -1.333", "Si 0.237 -2.904 -1.178", "N 0.198 -3.316 0.511", "Si -0.156 -2.015 1.606", "N -1.683 -1.272 1.111", "Si -1.788 -0.852 -0.560", "N -1.305 -2.167 -1.552", "N -0.438 0.383 -0.757", "N 1.032 -0.788 1.305", "F 2.250 2.477 -2.232", "F -0.766 2.641 0.643", "O -0.021 3.810 -1.669", "O -1.881 1.273 2.623", "O 1.711 2.811 1.604", "H 2.298 1.645 -1.318", "H 2.378 -1.928 -1.470", "H 0.531 -4.051 -2.050", "H -0.283 -4.191 0.736", "H -0.238 -2.449 3.007", "H -2.523 -1.748 1.456", "H -3.056 -0.233 -0.962", "H -1.531 -2.086 -2.547", "H -0.616 1.259 -0.179", "H 1.053 -0.047 2.010", "H -0.431 0.709 -1.733", "H -0.312 3.420 -0.812", "H 0.812 3.330 -1.889", "H -1.480 1.851 1.928", "H -1.859 0.386 2.207", "H 2.127 2.204 0.962", "H 0.767 2.815 1.310"], "saddle 1": ["O 1.036 -0.456 -2.246", "Si 0.055 -0.255 -0.999", "N 0.747 0.091 0.552", "Si -0.351 0.130 1.909", "N -1.706 1.128 1.444", "Si -2.561 0.673 -0.012", "N -3.075 -0.972 0.256", "Si -1.869 -2.087 0.729", "N -0.988 -1.484 2.064", "N -0.631 -1.970 -0.659", "N -1.392 0.618 -1.300", "F 3.426 -0.839 -1.865", "F 1.018 2.347 -1.242", "O -0.324 3.601 0.560", "O 2.973 -1.825 0.572", "O 3.556 1.762 -1.132", "H 2.052 -0.626 -2.107", "H 1.306 0.947 0.469", "H 0.303 0.596 3.140", "H -2.329 1.356 2.227", "H -3.684 1.571 -0.313", "H -3.793 -1.338 -0.375", "H -2.297 -3.486 0.827", "H -0.413 -2.165 2.566", "H -1.042 -2.323 -1.535", "H -1.177 1.530 -1.715", "H 0.170 -2.590 -0.471", "H 0.214 3.141 -0.150", "H -0.849 2.870 0.946", "H 2.210 -1.237 0.763", "H 3.245 -1.525 -0.331", "H 3.579 0.813 -1.392", "H 2.590 2.005 -1.181"], "the products' complex": ["O 2.825 -1.394 -0.882", "Si 1.387 -2.071 -0.577", "N 0.809 -1.918 1.038", "Si -0.903 -1.721 1.344", "N -1.735 -2.484 0.031", "Si -1.566 -1.638 -1.469", "N -2.299 -0.087 -1.302", "Si -2.146 0.910 0.106", "N -1.334 -0.051 1.296", "N -1.255 2.378 -0.105", "N 0.161 -1.518 -1.628", "F 1.693 -3.651 -0.829", "F 3.147 1.056 -0.455", "O 1.209 2.039 -1.885", "O 0.323 2.835 2.263", "O 2.084 0.695 1.911", "H 2.966 -0.400 -0.721", "H 1.318 -2.454 1.744", "H -1.205 -2.344 2.648", "H -2.669 -2.845 0.234", "H -2.199 -2.333 -2.608", "H -2.800 0.311 -2.097", "H -3.488 1.366 0.550", "H -0.895 0.524 2.018", "H -1.802 3.204 -0.354", "H 0.489 -0.899 -2.370", "H 0.942 2.075 2.166", "H 1.972 1.698 -1.343", "H 1.523 2.873 -2.262", "H -0.421 2.330 -0.703", "H -0.270 2.753 1.477", "H 1.609 -0.140 1.720", "H 2.529 0.901 1.046"], "saddle 2": ["O -1.308 -1.159 -1.842", "Si -0.237 -0.664 -0.718", "N 0.167 1.022 -0.731", "Si 1.214 1.568 0.557", "N 2.569 0.472 0.605", "Si 2.200 -1.221 0.842", "N 1.250 -1.303 2.303", "Si -0.147 -0.313 2.360", "N 0.301 1.304 2.017", "N -1.132 -0.823 0.875", "N 1.130 -1.677 -0.450", "F -3.379 0.511 0.918", "F 0.746 -0.513 -3.124", "O -2.291 2.577 -0.304", "O 3.133 0.341 -2.434", "O -4.101 -0.683 -1.328", "H -0.814 -1.043 -2.697", "H 0.482 1.289 -1.669", "H 1.622 2.970 0.390", "H 3.361 0.811 1.161", "H 3.406 -2.058 0.904", "H 1.149 -2.231 2.722", "H -1.003 -0.499 3.536", "H -0.406 2.010 2.236", "H -1.418 -1.807 0.981", "H 1.593 -1.931 -1.326", "H -2.054 -0.265 0.866", "H -2.775 1.862 0.183", "H -1.445 2.136 -0.531", "H 3.073 0.424 -1.463", "H 2.234 0.014 -2.713", "H -3.207 -0.899 -1.657", "H -3.913 -0.221 -0.471"], "intermediate 1": ["O 2.072 -0.426 1.712", "Si 1.763 0.227 0.192", "N 0.658 1.576 -0.071", "Si -0.357 1.588 -1.489", "N 0.617 1.075 -2.840", "Si 1.382 -0.489 -2.717", "N 0.058 -1.606 -2.502", "Si -0.951 -1.228 -1.162", "N -1.578 0.365 -1.310", "N 0.181 -1.086 0.237", "N 2.355 -0.505 -1.285", "F 3.131 1.260 0.362", "F -1.741 -0.654 2.358", "O -0.949 1.877 2.300", "O 0.370 -1.495 3.708", "O -3.745 0.076 0.871", "H 2.856 -0.040 2.130", "H 1.178 2.454 0.009", "H -0.939 2.927 -1.697", "H 0.153 1.220 -3.742", "H 2.184 -0.814 -3.910", "H 0.270 -2.599 -2.622", "H -1.972 -2.252 -0.891", "H -2.351 0.550 -0.657", "H 0.625 -1.988 0.441", "H 3.320 -0.225 -1.467", "H -1.280 0.950 2.397", "H -0.403 1.823 1.481", "H -0.385 -0.864 1.077", "H -0.481 -1.215 3.287", "H 1.038 -1.169 3.069", "H -4.075 0.899 1.260", "H -3.004 -0.212 1.472"], "saddle 3": ["O 2.115 -0.348 1.634", "Si 1.964 0.402 0.160", "N 0.730 1.598 -0.082", "Si -0.331 1.586 -1.477", "N 0.635 1.078 -2.833", "Si 1.392 -0.487 -2.698", "N 0.064 -1.592 -2.507", "Si -1.006 -1.245 -1.192", "N -1.567 0.388 -1.313", "N 0.001 -1.222 0.239", "N 2.384 -0.448 -1.274", "F 3.287 1.396 0.338", "F -1.843 -0.595 2.556", "O -0.889 1.851 2.313", "O 0.400 -1.439 3.649", "O -3.729 0.026 0.882", "H 2.879 -0.039 2.146", "H 1.137 2.529 0.054", "H -0.894 2.938 -1.650", "H 0.134 1.183 -3.720", "H 2.218 -0.837 -3.867", "H 0.260 -2.584 -2.660", "H -2.126 -2.208 -1.146", "H -2.340 0.581 -0.664", "H 0.524 -2.077 0.434", "H 3.390 -0.494 -1.445", "H -1.267 0.945 2.449", "H -0.348 1.753 1.498", "H -0.509 -0.963 1.092", "H -0.484 -1.155 3.300", "H 1.021 -1.102 2.974", "H -4.176 0.797 1.261", "H -3.027 -0.216 1.549"]}, "run_times": ["search by a learned potential (OrbMol-v2) plus a model of solvation (33 atoms): 1,290 s on 32 vCPUs (AMD EPYC).", "convergence of saddles, with the descents to their ends, by B3LYP-D4 in C-PCM water, in PySCF, 6 runs (33 atoms): 688 to 2,230 s each on 16 vCPUs (AMD EPYC, Intel Xeon).", "relaxation of the lowest candidates by B3LYP-D4 in C-PCM water, in PySCF, 3 runs (33 atoms): 678 to 1,018 s each on 16 vCPUs (AMD EPYC, Intel Xeon).", "vibrations by B3LYP-D4 in C-PCM water, in PySCF, 6 runs (33 atoms): 1,183 to 1,597 s each on 32 vCPUs (AMD EPYC).", "search by a learned potential (OrbMol-v2) plus a model of solvation, 3 runs (12 to 23 atoms): 135 to 409 s each on 16 vCPUs (AMD EPYC).", "relaxation of the lowest candidates by B3LYP-D4 in C-PCM water, in PySCF, 2 runs (21 to 23 atoms): 294 to 390 s each on 8 vCPUs (AMD EPYC, Intel Xeon).", "vibrations by B3LYP-D4 in C-PCM water, in PySCF, 2 runs (21 to 23 atoms): 511 to 595 s each on 16 vCPUs (AMD EPYC, Intel Xeon).", "relaxation of the lowest candidates by B3LYP-D4 in C-PCM water, in PySCF, 2 runs (2 to 12 atoms): 12 to 105 s each on 4 vCPUs (AMD EPYC).", "vibrations by B3LYP-D4 in C-PCM water, in PySCF, 2 runs (2 to 12 atoms): 7 to 189 s each on 4 vCPUs (AMD EPYC).", "search by a learned potential (OrbMol-v2) plus a model of solvation (2 atoms): 11 s on 4 vCPUs (AMD EPYC).", "def2-TZVPD single points in PySCF, in four functionals in SMD water, and in ωB97M-V also in C-PCM and a vacuum, 6 runs (33 atoms): 972 to 1,591 s each on 8 vCPUs (AMD EPYC, Intel Xeon).", "def2-TZVPD single points in PySCF, in four functionals in SMD water, and in ωB97M-V also in C-PCM and a vacuum, 4 runs (2 to 23 atoms): 11 to 874 s each on 4 vCPUs (AMD EPYC, Intel Xeon)."]}